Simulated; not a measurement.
{"formula": "Sc2O3", "space_group": "Pnma", "property": "elastic stiffness", "method": {"name": "r²SCAN, from the stresses under strains of about 1% with the atoms relaxed, at 0 K", "program": "dft", "known_error": "In our tests of r²SCAN on semiconductors and insulators without moments, the bulk modulus was typically 6% from the measured one (167 crystals), and the shear modulus 4%, mostly too high (57)."}, "notes": ["The constants are the independent ones, in Voigt's notation, with x along a and y in the plane of a and b.", "The first three moduli are a polycrystal's, as Hill's means of Reuss's and Voigt's bounds, and they give the sound speeds and the Debye temperature. The hydrostatic bulk modulus is a single crystal's, in the limit of zero pressure. The minimum conductivity is Cahill's estimate of what vibrations alone would carry in the same solid fully disordered, at high temperature, and isn't the crystal's.", "An elastically stable crystal can still have unstable vibrations.", "The remaining notes are on the crystal's structure and ground state.", "The gap in r²SCAN is typically 20 to 30% too narrow, by our tests."], "caution": "The crystal's structure or ground state is in some doubt; see the notes after the results.", "structure": {"cell": {"a": 5.613, "b": 3.049, "c": 12.067}, "sites": [["Sc", "4c", 0.1781, 0.25, 0.1984], ["Sc", "4c", 0.2605, 0.25, 0.951], ["O", "4c", 0.026, 0.25, 0.3948], ["O", "4c", 0.1353, 0.25, 0.7797], ["O", "4c", 0.3647, 0.25, 0.5646]], "relaxed_in": "r²SCAN", "starting_structure": "a calculated one from the Materials Cloud three-dimensional crystals database, as copied in the data set Massive Atomic Diversity"}, "values": {"bulk_modulus_GPa": 182, "shear_modulus_GPa": 81.7, "young_modulus_GPa": 213, "poisson_ratio": 0.3, "elastically_stable": true, "elastic_constants_GPa": {"C11": 312, "C12": 108, "C13": 165, "C22": 436, "C23": 92.3, "C33": 211, "C44": 68.8, "C55": 101, "C66": 75.0}, "density_g_per_cm3": 4.44, "hydrostatic_bulk_modulus_GPa": 175, "bulk_modulus_bounds_GPa": [175, 188], "shear_modulus_bounds_GPa": [74.7, 88.6], "universal_anisotropy_index": 1.0, "bulk_over_shear_modulus": 2.22, "young_moduli_along_x_y_z_GPa": [179, 389, 120], "linear_compressibilities_along_x_y_z_per_TPa": [0.92, 1.34, 3.44], "longitudinal_sound_speed_km_per_s": 8.09, "transverse_sound_speed_km_per_s": 4.29, "mean_sound_speed_km_per_s": 4.79, "debye_temperature_K": 656, "minimum_lattice_thermal_conductivity_W_per_m_K": 2.0}, "measured": ["Measured on Sc2O3 (Ia-3): Poisson's ratio 0.288 (polycrystal, 99.8% dense, ultrasonic pulse-echo).", "Measured on Sc2O3 (Ia-3): Young's modulus 227.6 GPa (sonic resonance).", "Measured on Sc2O3 (Ia-3): Young's modulus 225 GPa (ceramic).", "Measured on Sc2O3 (Ia-3): Young's modulus 221 GPa.", "Measured on Sc2O3 (Ia-3): bulk modulus 198 GPa (single crystal, equation of state).", "Measured on Sc2O3 (Ia-3): bulk modulus 188 GPa (isothermal).", "Measured on Sc2O3 (Ia-3): bulk modulus 154 GPa.", "Measured on Sc2O3 (cubic, Ia-3): density 3.91 g/cm³ (single crystal).", "Measured on Sc2O3 (body-centred cubic, Ia-3): density 3.864 g/cm³.", "Measured on Sc2O3 (cubic, Ia-3): density 3.864 g/cm³ (298 K).", "Measured on Sc2O3 (Ia-3): longitudinal speed of sound 8.803 km/s (polycrystal, 99.8% dense, ultrasonic pulse-echo).", "Measured on Sc2O3 (Ia-3): longitudinal speed of sound 8.8 km/s (at room temperature, by ultrasonic pulse-echo, on a polycrystal).", "Measured on Sc2O3 (Ia-3): shear modulus 90.52 GPa (sonic resonance).", "Measured on Sc2O3 (cubic, Ia-3): shear modulus 90 GPa (293 K).", "Measured on Sc2O3 (Ia-3): transverse speed of sound 4.801 km/s (polycrystal, 99.8% dense, ultrasonic pulse-echo).", "Measured on Sc2O3 (Ia-3): transverse speed of sound 4.8 km/s (at room temperature, by ultrasonic pulse-echo, on a polycrystal)."], "ground_state": {"method": "r²SCAN", "program": "dft", "energy_above_hull_meV_per_atom": 151, "magnetic_order": "none"}, "notes_on_the_results": {"notes": ["The remaining notes are on the crystal's structure and ground state.", "The crystal lies 151 meV per atom above another structure of this formula, a measured one (COD 4501808) in space group Ia-3."]}, "run_times": {"this_property": ["r²SCAN relaxation in a fixed cell for the elastic constants, 7 runs (20 atoms, 100 k-points): from 25 s to 57 s (both of those: 5 steps) on 4 vCPUs, summing to 5.1 min."]}}